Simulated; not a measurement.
{"material": "amorphous SiO₂/largely crystalline HfO₂ with an oxide layer of Nb", "family": "dipole layers between amorphous silica and largely crystalline hafnia", "design": {"dopant": "Nb", "codopant": null, "share": 50}, "added_cations_1e14_per_cm2": {"Nb": 7.26}, "method": "Learned potentials made this structure. NEP89 quenched the two films, and PET-MAD relaxed them, and then, with every mass set to 25 u, melted the middle of the stack at 5000 K, held it at 3200 K for 4.5 ps, cooled it to 1400 K in 9 ps and then to 100 K, and relaxed it. r²SCAN at 500 eV (PAW, Γ point, dipole correction) then relaxed it for up to 12 steps, towards 0.12 eV/Å. Atoms tagged 0 stayed where the potentials put them, and those tagged 2 moved as one body. The undoped stacks' and crystalline oxides' values were calculated beforehand in the DFT code, with the same PAW files. A threshold shift is the vacuum step of a blank, which is the same stack with a layer of HfO₂, less this stack's.", "check_against_measurements": "This method missed its check: for six elements, differences between mean shifts were 0.32 V off, where 0.25 was allowed and predicting no change gives 0.44. That supports a large change's direction, and not its size. The other quantities are unchecked. No measured shift was compared for Nb.", "limits": "There is no silicon channel, gate metal or fixed charge, and the layer was put at the interface by hand. The potentials have no explicit long-range electrostatics. PET-MAD's energies favour large dipoles more than r²SCAN's do, so it probably exaggerates differences between layers. The slab's free faces can set its gap. The melt's height is fixed by an assumed volume for each oxide, which the added thickness mostly repeats.", "note": "This is one small glass. Its step scatters from glass to glass by 0.6 to 1.2 V, depending on the layer, so only the mean of many is a prediction. A state's shares are as the DFT code divides it among the atoms, and another division would give other shares.", "zero_of_the_shifts": "The blank only adds HfO₂ to HfO₂, which should shift nothing, yet its vacuum step lies 0.26 ± 0.05 V from that of the stack with no layer, for an unknown cause. So the zero of these shifts is unsure by about that much, and those from the blank were mostly more negative than the measured ones. This layer's mean shift is negative from the blank and positive from the stack with no layer, so the calculation doesn't show which way it moves a threshold.", "threshold_shift_of_all_cells_V": {"mean": -0.194, "standard_error": 0.054, "cells": 128, "mean_from_the_stack_with_no_layer": 0.071}, "r2SCAN": {"vacuum_step_hafnia_less_silica_eV": -0.648, "slab_gap_eV": 3.09, "highest_filled_state_shares": {"O": 0.95, "Si": 0.0, "Hf": 0.05, "Nb": 0.0}, "lowest_empty_state_shares": {"O": 0.31, "Si": 0.02, "Hf": 0.01, "Nb": 0.66}, "threshold_shift_V": -1.176, "largest_force_left_eV_per_angstrom": 0.112, "dopants": {"Nb": {"effective_coordination_number": 4.31, "oxygen_bond_angstrom": 1.898, "share_of_its_oxygens_on_Si": 0.24, "share_of_its_oxygens_on_Hf": 0.68}}, "Si_O_Si_bridges": 43, "oxygens_on_one_Si": 10, "O_O_bonds": 0}, "structure_from_the_learned_potentials": {"cell_angstrom": [10.5, 10.5, 30.0], "elements": "O Si O O O O O O Si Si O O O Si O O O Si O O Si O O O Si Si O Si Si Si Si O O O O O O Si Si O Si O Si O O O O O Si Si O O O Si O O O Si O O Si O Si O O Si Si O O O O O Hf O O O Hf O O O O O O O O O Hf O Hf O O O O O O O Hf O O O O O Hf O Hf O O O Hf O Hf Hf Hf O O O Hf O Hf Hf O O O Hf Hf O Hf O Hf O O Hf O O O Hf O Hf Hf Hf O Hf O O O O O Nb O O O Nb O O Nb O O O O Nb Nb Nb Nb O O O O Nb O O O O", "tags": "1100001100011111010100011011000110001000100101011100010010010101011010002121112222112222121221221112211112122222121211112112212221221111121221111111111111111111111111111111", "positions_angstrom": [[9.337, 3.718, 12.164], [0.688, 1.241, 9.361], [7.84, 9.416, 5.791], [8.157, 5.403, 7.58], [1.144, 0.239, 6.038], [3.814, 4.537, 5.778], [5.885, 8.9, 10.582], [6.77, 0.798, 9.801], [5.002, 1.686, 6.313], [2.759, 5.348, 6.741], [5.724, 2.92, 5.567], [3.157, 2.167, 11.104], [4.206, 0.119, 9.582], [3.094, 0.589, 10.658], [7.236, 5.117, 11.781], [5.511, 6.938, 12.344], [7.448, 3.324, 9.089], [8.824, 5.097, 11.498], [1.737, 1.59, 8.16], [0.345, 1.957, 18.855], [8.158, 5.497, 5.953], [0.932, 2.723, 5.84], [3.029, 6.828, 6.159], [9.198, 5.059, 9.925], [9.407, 8.026, 11.798], [9.995, 9.21, 8.843], [9.792, 8.535, 10.303], [0.061, 2.684, 11.928], [6.322, 9.556, 6.357], [4.019, 7.942, 6.775], [8.679, 4.283, 8.631], [5.286, 5.668, 10.109], [9.605, 6.422, 12.022], [1.177, 5.092, 6.64], [6.14, 9.698, 7.975], [0.122, 8.522, 5.795], [10.333, 1.248, 12.624], [4.744, 5.787, 8.637], [5.435, 4.437, 6.022], [9.903, 0.354, 8.893], [5.664, 5.473, 11.668], [5.652, 0.36, 5.697], [0.051, 3.935, 6.418], [9.671, 7.628, 16.742], [9.838, 3.474, 7.812], [5.449, 2.862, 10.438], [8.956, 8.503, 7.831], [1.583, 0.246, 10.276], [7.636, 4.614, 17.699], [6.278, 2.237, 9.217], [4.578, 7.365, 8.212], [5.369, 8.294, 5.943], [9.338, 4.465, 5.464], [6.256, 8.354, 12.064], [8.583, 6.984, 5.553], [2.973, 9.179, 6.684], [0.28, 2.49, 10.329], [1.333, 9.26, 6.641], [5.412, 1.902, 7.858], [4.681, 4.323, 12.304], [9.041, 8.372, 6.209], [3.34, 10.222, 11.994], [1.845, 1.586, 6.54], [7.849, 8.273, 12.116], [5.596, 4.886, 7.584], [4.535, 2.78, 11.76], [5.748, 10.069, 9.484], [3.397, 1.702, 6.13], [7.736, 3.293, 16.678], [3.217, 5.222, 8.324], [0.969, 8.95, 8.198], [6.674, 5.241, 5.323], [6.536, 7.78, 24.25], [7.234, 6.043, 17.096], [10.492, 6.042, 24.624], [1.918, 0.474, 20.264], [4.233, 1.026, 16.945], [9.43, 2.503, 20.966], [2.434, 9.538, 24.671], [5.238, 9.529, 24.62], [2.752, 4.282, 22.847], [0.033, 4.294, 22.661], [6.839, 9.85, 20.645], [0.773, 9.804, 15.56], [2.434, 6.032, 24.665], [8.008, 0.784, 22.86], [6.534, 0.781, 24.247], [7.68, 9.534, 24.677], [10.037, 4.28, 20.21], [0.039, 0.785, 22.664], [9.035, 0.382, 17.101], [10.484, 2.545, 24.615], [2.758, 0.783, 22.856], [4.289, 9.521, 21.086], [5.289, 7.775, 22.662], [8.011, 7.788, 22.866], [3.11, 9.404, 19.475], [4.261, 0.745, 18.994], [4.864, 5.672, 15.912], [5.282, 4.28, 22.654], [2.428, 2.537, 24.666], [5.796, 9.353, 13.269], [5.682, 1.006, 20.547], [9.569, 9.524, 21.105], [0.282, 5.94, 17.038], [0.041, 7.799, 22.671], [6.456, 2.828, 20.866], [8.005, 4.289, 22.854], [3.872, 6.032, 23.137], [7.675, 2.534, 24.666], [9.123, 6.038, 23.15], [1.284, 4.286, 24.244], [5.548, 7.249, 17.199], [5.287, 0.776, 22.659], [4.914, 8.293, 18.993], [5.237, 6.025, 24.616], [5.952, 8.126, 20.698], [3.89, 3.978, 19.023], [10.358, 7.749, 20.455], [2.567, 5.769, 19.452], [5.233, 2.533, 24.613], [9.185, 4.646, 18.317], [1.722, 7.136, 16.136], [1.29, 7.788, 24.254], [1.285, 0.786, 24.249], [3.881, 5.76, 20.981], [3.874, 9.533, 23.143], [7.68, 6.031, 24.675], [9.118, 2.538, 23.141], [2.486, 9.887, 17.498], [10.49, 9.546, 24.635], [3.869, 2.534, 23.136], [3.942, 2.397, 21.021], [0.514, 6.249, 19.059], [4.832, 2.903, 16.782], [10.413, 0.716, 20.47], [6.416, 6.061, 20.661], [6.53, 4.282, 24.242], [2.572, 2.388, 19.506], [9.127, 9.538, 23.155], [2.759, 7.785, 22.859], [0.753, 0.683, 17.291], [3.992, 6.223, 18.094], [9.465, 6.01, 21.064], [1.235, 3.358, 12.868], [4.366, 8.551, 16.241], [10.481, 9.76, 18.75], [2.551, 8.718, 15.723], [10.268, 8.865, 12.887], [0.445, 1.816, 15.438], [6.482, 4.273, 18.776], [3.848, 4.513, 16.869], [1.945, 4.844, 17.524], [4.872, 1.685, 12.931], [10.201, 10.412, 14.008], [3.033, 8.808, 13.96], [3.414, 0.501, 15.163], [8.612, 7.89, 19.339], [10.489, 4.738, 15.412], [7.431, 1.44, 16.965], [5.506, 4.426, 20.445], [1.112, 3.437, 14.765], [4.283, 10.415, 13.572], [7.025, 8.783, 17.257], [6.048, 0.705, 15.99], [2.799, 3.878, 15.25], [2.439, 1.954, 17.474], [8.783, 8.846, 17.771], [8.573, 0.043, 14.514], [6.811, 1.294, 18.629], [1.987, 7.86, 20.079], [1.51, 4.043, 20.18]]}, "structure_after_r2SCAN": {"cell_angstrom": [10.5, 10.5, 30.0], "elements": "O Si O O O O O O Si Si O O O Si O O O Si O O Si O O O Si Si O Si Si Si Si O O O O O O Si Si O Si O Si O O O O O Si Si O O O Si O O O Si O O Si O Si O O Si Si O O O O O Hf O O O Hf O O O O O O O O O Hf O Hf O O O O O O O Hf O O O O O Hf O Hf O O O Hf O Hf Hf Hf O O O Hf O Hf Hf O O O Hf Hf O Hf O Hf O O Hf O O O Hf O Hf Hf Hf O Hf O O O O O Nb O O O Nb O O Nb O O O O Nb Nb Nb Nb O O O O Nb O O O O", "tags": "1100001100011111010100011011000110001000100101011100010010010101011010002121112222112222121221221112211112122222121211112112212221221111121221111111111111111111111111111111", "positions_angstrom": [[9.42, 3.712, 12.173], [0.704, 1.229, 9.372], [7.84, 9.416, 5.791], [8.157, 5.403, 7.58], [1.144, 0.239, 6.038], [3.814, 4.537, 5.778], [5.98, 8.866, 10.549], [6.788, 0.804, 9.799], [5.002, 1.686, 6.313], [2.759, 5.348, 6.741], [5.724, 2.92, 5.567], [3.169, 2.172, 11.108], [4.237, 0.091, 9.654], [3.105, 0.583, 10.702], [7.291, 5.091, 11.758], [5.6, 6.939, 12.335], [7.448, 3.324, 9.089], [8.887, 5.083, 11.501], [1.737, 1.59, 8.16], [0.73, 1.959, 18.898], [8.158, 5.497, 5.953], [0.932, 2.723, 5.84], [3.029, 6.828, 6.159], [9.228, 5.041, 9.92], [9.506, 8.016, 11.81], [9.995, 9.21, 8.843], [9.843, 8.53, 10.303], [0.164, 2.692, 11.967], [6.322, 9.556, 6.357], [4.019, 7.942, 6.775], [8.679, 4.283, 8.631], [5.312, 5.676, 10.101], [9.683, 6.405, 12.012], [1.177, 5.092, 6.64], [6.14, 9.698, 7.975], [0.122, 8.522, 5.795], [10.49, 1.252, 12.674], [4.744, 5.787, 8.637], [5.435, 4.437, 6.022], [9.903, 0.354, 8.893], [5.722, 5.472, 11.655], [5.652, 0.36, 5.697], [0.051, 3.935, 6.418], [10.034, 7.585, 16.78], [9.838, 3.474, 7.812], [5.43, 2.876, 10.39], [8.956, 8.503, 7.831], [1.613, 0.225, 10.258], [7.996, 4.58, 17.75], [6.284, 2.234, 9.206], [4.578, 7.365, 8.212], [5.369, 8.294, 5.943], [9.338, 4.465, 5.464], [6.36, 8.342, 12.036], [8.583, 6.984, 5.553], [2.973, 9.179, 6.684], [0.332, 2.474, 10.357], [1.333, 9.26, 6.641], [5.412, 1.902, 7.858], [4.731, 4.327, 12.287], [9.041, 8.372, 6.209], [3.281, 10.257, 12.074], [1.845, 1.586, 6.54], [7.947, 8.259, 12.112], [5.596, 4.886, 7.584], [4.56, 2.792, 11.733], [5.779, 10.062, 9.494], [3.397, 1.702, 6.13], [8.11, 3.272, 16.721], [3.217, 5.222, 8.324], [0.969, 8.95, 8.198], [6.674, 5.241, 5.323], [6.944, 7.767, 24.29], [7.552, 5.996, 17.144], [10.9, 6.028, 24.664], [2.313, 0.462, 20.291], [4.584, 1.008, 16.958], [9.839, 2.488, 21.013], [2.842, 9.524, 24.711], [5.647, 9.516, 24.66], [3.161, 4.269, 22.887], [0.441, 4.28, 22.7], [7.208, 9.803, 20.692], [1.074, 9.777, 15.57], [2.843, 6.018, 24.705], [8.417, 0.77, 22.899], [6.943, 0.767, 24.287], [8.089, 9.52, 24.717], [10.447, 4.265, 20.274], [0.448, 0.771, 22.704], [9.403, 0.368, 17.152], [10.893, 2.531, 24.654], [3.166, 0.769, 22.896], [4.662, 9.496, 21.111], [5.698, 7.761, 22.702], [8.419, 7.774, 22.906], [3.497, 9.399, 19.496], [4.647, 0.731, 19.005], [5.174, 5.688, 15.888], [5.69, 4.266, 22.694], [2.837, 2.523, 24.706], [5.927, 9.396, 13.196], [6.072, 0.986, 20.579], [9.983, 9.504, 21.143], [0.616, 5.903, 17.131], [0.449, 7.785, 22.711], [6.863, 2.79, 20.924], [8.413, 4.275, 22.894], [4.281, 6.018, 23.177], [8.084, 2.52, 24.705], [9.531, 6.024, 23.19], [1.693, 4.272, 24.284], [5.888, 7.251, 17.197], [5.696, 0.763, 22.699], [5.28, 8.276, 19.004], [5.646, 6.012, 24.656], [6.302, 8.092, 20.727], [4.269, 3.959, 19.048], [10.756, 7.729, 20.504], [2.966, 5.741, 19.488], [5.642, 2.519, 24.653], [9.539, 4.644, 18.381], [2.075, 7.121, 16.257], [1.699, 7.774, 24.294], [1.694, 0.773, 24.288], [4.272, 5.757, 21.01], [4.282, 9.52, 23.182], [8.089, 6.017, 24.715], [9.526, 2.524, 23.18], [2.822, 9.882, 17.52], [10.899, 9.532, 24.675], [4.277, 2.52, 23.176], [4.354, 2.388, 21.042], [0.903, 6.201, 19.129], [5.158, 2.898, 16.78], [10.808, 0.701, 20.512], [6.796, 6.028, 20.688], [6.939, 4.268, 24.282], [2.96, 2.379, 19.527], [9.535, 9.524, 23.194], [3.167, 7.772, 22.899], [1.097, 0.689, 17.322], [4.383, 6.187, 18.112], [9.868, 5.996, 21.109], [1.348, 3.399, 12.87], [4.695, 8.57, 16.269], [10.855, 9.759, 18.77], [2.854, 8.702, 15.786], [10.388, 8.845, 12.892], [0.773, 1.788, 15.453], [6.859, 4.208, 18.828], [4.192, 4.513, 16.866], [2.314, 4.826, 17.568], [4.948, 1.679, 12.865], [10.457, 10.387, 14.043], [3.286, 8.771, 14.0], [3.688, 0.507, 15.189], [9.025, 7.868, 19.374], [10.798, 4.701, 15.51], [7.803, 1.418, 17.005], [5.892, 4.383, 20.488], [1.392, 3.43, 14.779], [4.402, 10.415, 13.553], [7.402, 8.757, 17.285], [6.393, 0.696, 16.056], [3.08, 3.866, 15.254], [2.8, 1.939, 17.507], [9.159, 8.822, 17.807], [8.863, 0.044, 14.623], [7.207, 1.28, 18.678], [2.373, 7.854, 20.092], [1.918, 4.022, 20.231]]}, "run_times": ["melt and quench of 2 cells with the learned potential PET-MAD, 64 runs (172 atoms): 2,460 to 5,323 s each on 4 vCPUs (AMD EPYC, Intel Xeon).", "r²SCAN relaxation, 128 runs (172 atoms): 103 to 619 s each on 16 vCPUs (AMD EPYC, Intel Xeon).", "HSE06 single point, 4 runs (172 atoms): 422 to 573 s each on 16 vCPUs (AMD EPYC)."]}